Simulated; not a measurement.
{"formula": "CsAsSe2", "space_group": "Pbca", "property": "point defect", "of": {"defect": "Cs vacancy"}, "method": {"name": "HSE06 supercell at one k-point, with the atoms held where r²SCAN+rVV10 left them after a search in PBEsol, and corrected for its size", "program": "VASP 6.6.1, with our DFT code for the band gap and the permittivities, and pydefect 0.10.1 for the correction"}, "notes": ["Charges from +1 to −1 were calculated, in a supercell of 64 atoms whose images lie 11.8 Å apart. There, at one mean-value k-point, away from Γ, VASP relaxed six defect structures with PBEsol, and then, with r²SCAN+rVV10, the best at each charge that the defect held. A relaxation stops, often at its first step in the second functional, once it is predicted to gain under 4 meV more in the first or 8 meV in the second, and that gain is counted. One that runs out of steps may have up to 50 meV left. The size correction (after Kumagai and Oba) uses a static permittivity of 6.9 to 9.1 by axis.", "The remaining notes are on the crystal's structure and ground state.", "A real form can lie above another if it is made at high pressure or temperature. DFT can also misrank two forms, as r²SCAN puts rutile above anatase, and hcp Co above bcc.", "The gap in r²SCAN+rVV10 is typically 20 to 30% too narrow, by our tests."], "caution": "Some of these results are doubtful; see the notes after them.", "structure": {"cell": {"a": 6.806, "b": 9.651, "c": 16.533}, "sites": [["Cs", "8c", 0.1352, 0.1953, 0.0767], ["As", "8c", 0.2379, 0.0294, 0.2847], ["Se", "8c", 0.0155, 0.6323, 0.7153], ["Se", "8c", 0.1353, 0.029, 0.4184]], "relaxed_in": "r²SCAN+rVV10", "starting_structure": "a measured one from the Crystallography Open Database"}, "values": {"host_band_gap_eV": 2.0, "stable_charges": [0, -1], "transition_levels": [{"charges": "0/-1", "above_valence_band_eV": null, "below_conduction_band_eV": null}]}, "ground_state": {"method": "r²SCAN+rVV10", "program": "our DFT code", "energy_above_hull_meV_per_atom": 7, "magnetic_order": "none"}, "notes_on_the_results": {"notes": ["VASP then ran HSE06 on two of the defect's structures and on the perfect cell, with the atoms held. Those are the states that were stable in r²SCAN or might become so, and the hybrid hasn't tested any other charge. The valence-band top is the perfect cell's highest level, moved by r²SCAN's step from its k-point to the true top, and the gap of 2.0 eV is HSE06's by our DFT code.", "A carrier is widely spread in the hybrid. In so small a cell its exchange with itself and the size correction then make its level too deep, so that isn't settled. In our tests such acceptors came out 0.15 to 0.35 eV deeper than measured.", "As the Fermi level rises through the gap, the defect's charge goes from 0 to −1. (0/−1) isn't settled, and came out 0.04 eV above the valence-band top and 1.96 eV below the conduction-band bottom. No positive state was found to be stable in the gap.", "Counting from the valence-band top, the study from r²SCAN+rVV10's energies, in the same gap, has (0/−1) not settled.", "At a charge of −1, its 8 nearest Se (at first 3.70 to 3.99 Å away) move by up to 0.2 Å outwards and 0.1 Å inwards, its 2 nearest As (at first 3.86 to 3.89 Å away) move about 0.05 Å inwards, and its 2 nearest Cs (at first 4.37 Å away) move about 0.25 Å inwards. At a charge of 0, with one unpaired electron, its 8 nearest Se (at first 3.70 to 3.99 Å away) move about 0.05 Å outwards, its 2 nearest As (at first 3.86 to 3.89 Å away) move about 0.05 Å inwards, and its 2 nearest Cs (at first 4.37 Å away) move about 0.2 Å inwards.", "At a charge of 0 a carrier has a wide orbital, which in so small a cell gains up to 0.06 eV too much by exchange with itself, so it may be bound that much less. At a charge of 0 the structure wasn't relaxed in the hybrid, and may spread the hole too far in so polar a crystal, so its level may be deeper.", "The remaining notes are on the crystal's structure and ground state.", "The crystal lies 7 meV per atom above another structure of this formula, a measured one (COD 2208447) in space group P2_1/c."], "on_the_method": {"known_error": "This sort of defect wasn't checked systematically, but donors' levels deeper than 0.1 eV were 0.3 eV from measured ones on average, and anion vacancies' 0.5 eV."}}, "run_times": {"this_property": ["Our DFT code, r²SCAN single point (32 atoms, 12 k-points): 24 s on 4 vCPUs (AMD EPYC).", "Our DFT code, r²SCAN single point (32 atoms, 40 k-points): 21 s on 16 vCPUs (AMD EPYC).", "Our DFT code, r²SCAN single point with band energies, 3 runs (32 atoms): from 23 s (12 k-points, bands at 18 k-points) to 31 s (12 k-points, bands at 39 k-points) on 16 vCPUs, summing to 80 s.", "Our DFT code, HSE06 single point with band energies (32 atoms, 6 k-points, bands at 2 k-points): 4.2 min on 32 vCPUs (Intel Xeon).", "Our DFT code, r²SCAN DFPT Γ-point phonons, permittivity and Born charges with their ground state (32 atoms, 18 k-points, further k-points of its own for the field's response): 8.1 min on 16 vCPUs (Intel Xeon).", "pydefect, finite-size charge corrections, 9 runs: 2 to 6 s each on 4 vCPUs (AMD EPYC), summing to 27 s.", "Its runs, timed or not, include those on the perfect crystal, and the semilocal search for the defect's structures."]}}